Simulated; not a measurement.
{"material": "amorphous Ge₅₀Te₃₅Se₁₅", "family": "selector and phase-change alloys", "design": {"base": "Ge", "second": "Se", "second_percent": 15, "third": "Te", "third_percent": 35, "fourth": null, "fourth_percent": 0}, "nominal_atomic_percent": {"Ge": 50.0, "Se": 15.0, "Te": 35.0}, "method": "One cell of this glass, which learned potentials quenched from the melt and DFT then relaxed. One cell's values scatter about the glass's. The melts were cooled under a load, which was chosen to bring six trial glasses near their measured densities. So fast a quench leaves more disorder than a real glass has, and the composition may really crystallise or unmix. VASP then calculated the cells in r²SCAN+rVV10 at one k-point, without spin. A cell counts as relaxed if no force is over 0.15 eV/Å. A learned potential proposes how the ions follow a strain or a field, and directions in which it slides are pinned. That can leave one cell's modulus a fifth too high. The moduli are Voigt's averages, an upper bound. Neighbours are counted within 0.4 Å of the sum of their covalent radii but not across four-membered rings, and their means are over the atoms. The mean bond length averages each kind of bond's median. The formation energy is from the elements' crystals and molecules, whose runs had their own cutoff and k-meshes, with no correction. The electrons' responses are plain r²SCAN's. The spectrum is of independent electrons on a finer mesh, with the empty bands raised by HSE06's shift. Tauc's line is fitted where α is 100,000 to 400,000 per cm. The index is at 1550 nm, from that spectrum alone. The index leaves out the defects' absorption, below the Tauc gap or under 0.25 eV in r²SCAN. A nearly gapless cell's index can be a fifth from the others'.", "check_against_measurements": {"summary": "Against measurements on chalcogenide films and glasses, this method's mean error, and its root-mean-square error in a change, were: density 3% low and 4% (32 cases, and 1 with no value); Young's modulus 14% low and 20% (32 cases); index 7% high and 11% (18 cases); dielectric constant κ 4% high and 24% (8 cases, and 2 with no value); Tauc gap 22% low and 29% (27 cases). Over amorphous materials of all sorts, they were 1% high and 2% for 50 bond lengths, and 1% high and 13% for 53 coordination numbers. Between like materials the Tauc gap did no better than predicting no change. There were too few cases to judge dielectric constant κ. No formation energy or thermal conductivity was compared.", "properties": {"density": {"bar": "met", "least_change_taken_as_resolved": "10%"}, "Young's modulus": {"bar": "missed, with an error in a change of 20%, against a bar of 13% and 44% for predicting no change", "least_change_taken_as_resolved": "22%"}, "refractive index": {"bar": "missed, with an error in a change of 11%, against a bar of 3.5% and 22% for predicting no change", "least_change_taken_as_resolved": "13%"}, "mean bond length": {"bar": "missed, with an error in a change of 2.7% among films, against a bar of 2% and 22% for predicting no change", "least_change_taken_as_resolved": "4%"}, "mean coordination number": {"bar": "missed, with an error in a change of 13% (15% among films), against a bar of 10% and 69% for predicting no change", "least_change_taken_as_resolved": "17%"}}, "failed": {"Tauc gap, between like materials": "an error in a change of 29%, against a bar of 9% and 24% for predicting no change"}}, "atoms_in_the_cell": {"Ge": 50, "Se": 15, "Te": 35}, "density_g_per_cm3": 5.208, "youngs_modulus_gpa": 28.927, "mean_coordination": 2.94, "mean_bond_length_angstrom": 2.628, "formation_energy_ev_per_atom": 0.008, "refractive_index": 4.229, "tauc_gap_ev": 0.598, "bulk_modulus_gpa": 22.431, "shear_modulus_gpa": 11.255, "electronic_dielectric_constant": 14.465, "hse06_gap_between_levels_at_gamma_ev": 0.819, "failures": [], "structure_from_the_learned_potential": {"cubic_cell_side_angstrom": 14.403, "positions_angstrom": {"Ge": [[8.044, 6.695, 11.408], [0.519, 6.381, 5.977], [3.301, 0.228, 5.722], [10.822, 11.075, 7.683], [4.198, 6.439, 6.754], [4.623, 10.266, 2.281], [7.97, 7.365, 8.466], [7.841, 2.686, 3.194], [13.569, 6.551, 0.48], [5.264, 8.336, 5.509], [0.055, 10.139, 7.595], [6.769, 1.523, 14.215], [12.584, 6.8, 2.799], [9.188, 1.121, 9.81], [11.202, 1.573, 11.197], [11.273, 3.2, 13.074], [4.499, 2.356, 2.683], [4.787, 11.507, 13.417], [7.864, 3.257, 9.583], [7.339, 4.914, 5.84], [11.99, 5.598, 13.088], [8.553, 8.166, 2.933], [4.855, 1.455, 12.477], [1.872, 3.498, 8.11], [7.124, 11.652, 10.235], [10.815, 9.139, 13.924], [2.622, 12.48, 9.469], [7.557, 14.002, 10.896], [5.349, 3.518, 9.133], [3.686, 7.168, 13.521], [10.94, 3.615, 5.232], [9.173, 12.814, 2.364], [0.044, 7.927, 11.471], [13.654, 8.548, 5.795], [2.897, 14.111, 1.223], [13.683, 9.782, 9.933], [0.476, 2.888, 4.736], [14.142, 0.137, 12.467], [3.357, 4.192, 6.122], [7.679, 12.729, 6.14], [4.714, 10.888, 5.642], [12.545, 13.103, 9.762], [6.811, 9.931, 13.46], [11.741, 1.482, 2.332], [10.46, 9.372, 4.232], [4.563, 2.28, 5.114], [0.831, 4.038, 12.546], [2.2, 13.53, 3.669], [13.189, 13.838, 2.148], [2.161, 2.637, 10.903]], "Se": [[13.657, 5.479, 11.256], [7.581, 7.826, 5.892], [11.43, 10.547, 10.124], [13.232, 12.097, 7.17], [4.816, 7.961, 3.204], [6.555, 11.479, 4.268], [8.419, 10.249, 11.687], [2.053, 7.139, 7.614], [5.488, 0.605, 10.275], [2.308, 2.074, 1.819], [2.348, 10.565, 7.88], [9.092, 4.849, 4.051], [6.881, 2.154, 5.614], [14.248, 13.863, 4.278], [2.554, 0.68, 12.439]], "Te": [[5.99, 0.282, 2.077], [2.566, 7.667, 11.099], [0.498, 13.042, 0.416], [1.965, 5.231, 4.058], [13.717, 2.444, 14.02], [3.032, 9.626, 0.078], [13.817, 4.214, 7.02], [12.799, 3.758, 3.099], [10.313, 1.016, 4.439], [7.668, 10.61, 7.932], [5.836, 4.421, 2.086], [5.464, 6.382, 9.03], [4.797, 13.032, 7.201], [10.377, 6.981, 1.22], [11.523, 12.016, 1.335], [8.292, 10.372, 1.287], [4.478, 3.973, 11.674], [0.532, 11.68, 11.204], [9.211, 4.844, 7.942], [10.394, 14.136, 8.0], [4.661, 10.819, 10.765], [7.655, 13.532, 13.419], [2.537, 10.889, 4.083], [11.48, 13.746, 12.473], [11.147, 8.246, 6.582], [1.603, 5.548, 0.209], [13.042, 9.577, 3.371], [6.866, 7.316, 13.754], [9.87, 2.279, 0.692], [10.108, 11.905, 4.812], [1.474, 0.889, 7.463], [10.663, 7.419, 11.728], [13.47, 1.659, 9.93], [13.724, 8.946, 13.829], [8.354, 4.073, 12.054]]}}, "structure_relaxed_by_dft": {"cubic_cell_side_angstrom": 14.357, "positions_angstrom": {"Ge": [[8.0, 6.66, 11.392], [0.526, 6.349, 5.956], [3.271, 0.191, 5.716], [10.749, 10.853, 7.575], [4.17, 6.473, 6.828], [4.626, 10.32, 2.261], [8.032, 7.4, 8.416], [7.824, 2.702, 3.162], [13.518, 6.48, 0.456], [5.241, 8.323, 5.491], [0.042, 10.071, 7.555], [6.845, 1.528, 14.252], [12.588, 6.828, 2.782], [9.101, 1.108, 9.824], [11.129, 1.55, 11.145], [11.243, 3.099, 13.07], [4.441, 2.333, 2.738], [4.724, 11.487, 13.398], [7.828, 3.262, 9.518], [7.304, 4.899, 5.83], [11.949, 5.496, 13.047], [8.48, 8.148, 2.874], [4.976, 1.485, 12.476], [1.78, 3.498, 8.172], [7.057, 11.589, 10.172], [10.794, 9.048, 13.779], [2.524, 12.55, 9.534], [7.483, 13.937, 10.841], [5.338, 3.625, 9.066], [3.664, 7.062, 13.503], [11.034, 3.959, 5.137], [9.172, 12.78, 2.259], [0.04, 7.808, 11.378], [13.685, 8.546, 5.671], [2.881, 14.171, 1.079], [13.65, 9.701, 9.881], [0.417, 2.835, 4.834], [14.116, 0.044, 12.279], [3.431, 4.147, 6.292], [7.62, 12.718, 6.141], [4.676, 10.852, 5.63], [12.433, 13.013, 9.585], [6.768, 9.904, 13.395], [11.699, 1.53, 2.446], [10.403, 9.473, 4.112], [4.578, 2.251, 5.175], [0.871, 3.945, 12.419], [2.239, 13.463, 3.598], [13.113, 13.779, 2.123], [2.308, 2.502, 10.85]], "Se": [[13.603, 5.384, 11.202], [7.587, 7.785, 5.867], [11.4, 10.481, 10.069], [13.025, 11.93, 7.014], [4.85, 7.979, 3.175], [6.5, 11.469, 4.26], [8.342, 10.134, 11.59], [2.004, 7.151, 7.656], [5.403, 0.596, 10.238], [2.205, 2.07, 1.972], [2.255, 10.817, 7.754], [8.974, 4.912, 3.956], [6.916, 2.123, 5.603], [14.231, 13.812, 4.224], [2.735, 0.693, 12.693]], "Te": [[5.872, 0.247, 2.107], [2.566, 7.49, 11.051], [0.467, 13.033, 0.349], [2.043, 5.107, 4.175], [13.715, 2.345, 13.914], [3.016, 9.531, 0.105], [13.685, 4.276, 7.094], [12.892, 3.856, 2.963], [10.69, 1.257, 4.82], [7.596, 10.532, 7.891], [5.859, 4.359, 2.081], [5.526, 6.464, 9.07], [4.756, 12.968, 7.247], [10.371, 6.959, 1.229], [11.47, 11.811, 1.286], [8.103, 10.389, 1.336], [4.492, 3.997, 11.64], [0.632, 11.457, 11.263], [9.241, 4.844, 7.913], [10.221, 13.93, 8.053], [4.582, 10.852, 10.728], [7.601, 13.44, 13.365], [2.5, 10.806, 4.079], [11.5, 13.652, 12.396], [11.145, 8.138, 6.342], [1.591, 5.443, 0.171], [13.006, 9.689, 3.275], [6.889, 7.289, 13.772], [9.801, 2.267, 0.765], [10.068, 12.054, 4.762], [1.391, 0.913, 7.411], [10.664, 7.275, 11.589], [13.225, 1.762, 9.692], [13.669, 8.88, 13.749], [8.278, 4.025, 12.018]]}}, "run_times": ["melt and quench on a learned NEP in LAMMPS, and an anneal on PET-MAD-S 1.6, 6 runs (100 atoms): 893 to 1,124 s each on 4 vCPUs (AMD EPYC, Intel Xeon).", "r²SCAN+rVV10 relaxation in VASP, 6 runs (100 atoms): 463 to 1,796 s each on 16 vCPUs (AMD EPYC, Intel Xeon).", "r²SCAN response to a field in VASP, with no result, 3 runs: 60 to 95 s each on 16 vCPUs (AMD EPYC, Intel Xeon).", "r²SCAN+rVV10 elastic constants in VASP, 6 runs (100 atoms): 986 to 1,498 s each on 16 vCPUs (AMD EPYC, Intel Xeon).", "HSE06 levels in VASP, 4 runs (100 atoms): 179 to 280 s each on 16 vCPUs (AMD EPYC).", "r²SCAN optical spectrum in VASP, 4 runs (100 atoms): 468 to 757 s each on 16 vCPUs (AMD EPYC, Intel Xeon).", "r²SCAN response to a field in VASP (100 atoms): 3,998 s on 16 vCPUs (AMD EPYC).", "r²SCAN+rVV10 force constants in VASP (100 atoms): 620 s on 16 vCPUs (AMD EPYC)."]}